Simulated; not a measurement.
{"formula": "Mn2FeGeN", "space_group": "P4/mmm", "property": "orbital make-up of the electronic states", "method": {"name": "r²SCAN, with Löwdin's projections of the states", "program": "our DFT code", "known_error": "In our tests on 61 crystals, our DFT code and VASP agreed within 0.05 eV on a centre and 1 point on a share nine times in ten, but another choice of orbitals often changes a share by 10 to 60% of itself, and typically moves a centre by 0.1 eV, or by 0.3 for an early metal's d and 0.7 for a metal's p."}, "notes": ["Our DFT code projects the states on free atoms' orbitals, made orthogonal by Löwdin's method, and our own script averages over energy, so counts and shares are approximate.", "A shell's centre is the mean energy of the middle 80% of its filled states, over all its element's atoms, and its marks are the means around their 10% and 90% points. Its count includes its share of the bonds, so a formally empty shell has one too.", "What a shell has below the lowest energy that is counted, as in the 2s bands of N, O and F, is left out, so its count can be short.", "Energies are from the Fermi level, and states are counted down to −12 eV, or −17 for Ge 4s. A shell may have gaps between its marks, so its centre is a mean and needn't be a level. Weight in a distant band can pull a mark far out, and the centre too.", "Densities of states are of both spins, and are converged to about 5%, except beside narrow peaks and in dips. Those at the Fermi level are averaged over about 0.1 eV, so beside a steep edge they take in its tail.", "The rest of the states lies in shells that aren't named, such as most elements' outer s, or in no orbital, as between the atoms. Most metals' empty p shells aren't projected on, so their neighbours' counts and shares take in part of that weight.", "The remaining notes are on the crystal's structure and ground state.", "r²SCAN can give a metal moments that are too large, or that the real one lacks, and can choose the wrong order.", "r²SCAN's large moments on Mn made several metals' volumes over 5% too large in our tests."], "caution": "The crystal's structure or ground state is in some doubt; see the notes after the results.", "structure": {"cell": {"a": 4.014, "c": 3.787}, "sites": [["Mn", "2e", 0, 0.5, 0.5], ["Fe", "1a", 0, 0, 0], ["Ge", "1c", 0.5, 0.5, 0], ["N", "1b", 0, 0, 0.5]], "relaxed_in": "r²SCAN", "starting_structure": "a calculated one from the Alexandria database"}, "values": {"filled_shells": {"Mn 3d": {"electrons_per_atom": 5.6, "centre_eV": -3.1, "lower_mark_eV": -5.8, "upper_mark_eV": -1.0}, "Fe 3d": {"electrons_per_atom": 6.6, "centre_eV": -2.93, "lower_mark_eV": -6.0, "upper_mark_eV": -0.8}, "Ge 4s": {"electrons_per_atom": 1.6, "centre_eV": -9.37, "lower_mark_eV": -10.7, "upper_mark_eV": -3.5}, "Ge 4p": {"electrons_per_atom": 3.4, "centre_eV": -3.75, "lower_mark_eV": -6.4, "upper_mark_eV": -0.9}, "N 2p": {"electrons_per_atom": 4.4, "centre_eV": -6.4, "lower_mark_eV": -8.0, "upper_mark_eV": -2.7}}, "states_at_the_fermi_level_per_eV_per_atom": 0.34, "mean_states_per_eV_per_atom_in_ranges_from_the_fermi_level": {"−1.5 to 0 eV": 0.61, "−0.3 to 0 eV": 0.33, "0 to 0.3 eV": 0.39, "0 to 1.5 eV": 0.6}, "shares_at_the_fermi_level_percent": {"Mn 3d": 42, "Fe 3d": 31, "Ge 4p": 13, "N 2p": 5, "Ge 4s": 1, "the rest": 8}, "states_at_the_fermi_level_per_eV_per_atom_of_its_element": {"Mn 3d": 0.35, "Fe 3d": 0.51, "Ge 4s": 0.02, "Ge 4p": 0.22, "N 2p": 0.084}}, "ground_state": {"method": "r²SCAN", "program": "our DFT code", "energy_above_hull_meV_per_atom": 90, "magnetic_order": "ferrimagnetic", "kind_of_order_is_decided_in_this_method": false}, "notes_on_the_results": {"notes": ["Within 1.5 eV of the Fermi level the density of states, per eV and atom and averaged over about 0.1 eV, is highest (1.18) at the upper end of that range. Within 1.5 eV of the Fermi level it is lowest (0.33) at −0.10 eV.", "The remaining notes are on the crystal's structure and ground state.", "The magnetic order is undecided, since most of the net moment is that of Fe spins, alone or in chains or layers, on which the other spins' couplings largely cancel, and no order was obtained that differs only in that these alternate.", "In its magnetic order, a distortion strains the crystal by up to 0.5%, which is averaged out in the structure that is given."]}, "run_times": {"this_property": ["Our DFT code, r²SCAN single point with density of states (5 atoms, 9×9×9 k-mesh, 4,624-point k-mesh for the density of states, spin-polarised): 44 s on 16 vCPUs (Intel Xeon)."]}}